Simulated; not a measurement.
{"formula": "LaAuSbS", "space_group": "R-3m", "property": "relaxed structure and formation energy", "method": {"name": "r²SCAN+rVV10", "program": "dft"}, "notes": ["A learned potential took the relaxation's first steps, and DFT finished it. No distortion of lower symmetry was looked for, except any that an order of spins or orbitals brings, so the crystal may be unstable against one.", "The values with spin–orbit coupling rest on a further run, with no atom moved. All the others leave it out.", "The hull is built from a list of measured and predicted phases of these elements, in the same method. Most of those were relaxed by a learned potential and then loosely by DFT, which in a few left the potential's cell as it was.", "In our tests the cohesive energies of 22 transition metals missed by 0.4 eV per atom on average, and a compound carries its elements' errors in proportion.", "The states at the Fermi level are averaged over about 0.1 eV.", "Our list of phases has no other structure of this formula, so none was compared."], "values": {"formation_energy_eV_per_atom": -1.25, "energy_above_hull_meV_per_atom": 135, "cohesive_energy_eV_per_atom": 4.73, "band_gap_eV": 0.0, "states_at_fermi_level_per_eV_per_atom": 0.26, "unenhanced_sommerfeld_coefficient_mJ_per_K2_per_mol_of_atoms": 0.61, "density_g_per_cm3": 7.63, "volume_Å3_per_atom": 26.63, "magnetic_order": "none", "formation_energy_with_spin_orbit_eV_per_atom": -1.26, "band_gap_with_spin_orbit_eV": 0.0, "states_at_fermi_level_with_spin_orbit_per_eV_per_atom": 0.24, "dimensions_of_bonding": 3, "is_polar": false, "nearest_neighbours_Å": {"Au–Sb": 2.69, "La–S": 2.82}, "neighbours": {"La": "4 S (3 at 2.82 and 1 at 2.94 Å), 3 Au at 3.48 Å and 3 Sb at 3.63 Å", "Au": "4 Sb (3 at 2.69 and 1 at 2.91 Å) and 3 La at 3.48 Å", "Sb": "4 Au (3 at 2.69 and 1 at 2.91 Å), 1 S at 3.33 Å and 3 La at 3.63 Å", "S": "4 La (3 at 2.82 and 1 at 2.94 Å) and 1 Sb at 3.33 Å [SLa₄ tetrahedron]"}, "shortest_distances_of_other_pairs_Å": {"Sb–Sb": 3.8}, "lowest_mixture_of_other_formulas": [{"formula": "LaSbS", "space_group": "P4/nmm", "share_of_atoms": 0.75, "formation_energy_eV_per_atom": -1.847, "structure_is_by_analogy": true}, {"formula": "Au", "share_of_atoms": 0.25}], "energy_above_that_mixture_meV_per_atom": 135}, "structure": {"cell": {"a": 4.643, "c": 34.232}, "sites": [["La", "6c", 0, 0, 0.1107], ["Au", "6c", 0, 0, 0.3791], ["Sb", "6c", 0, 0, 0.2941], ["S", "6c", 0, 0, 0.1967]], "relaxed_in": "r²SCAN+rVV10", "before_relaxation": {"source": "a calculated one from the Alexandria database", "space_group": "R-3m", "cell": {"a": 4.691, "c": 34.415}, "sites": [["La", "6c", 0, 0, 0.1117], ["Au", "6c", 0, 0, 0.3802], ["Sb", "6c", 0, 0, 0.2938], ["S", "6c", 0, 0, 0.1969]]}}, "notes_on_the_results": {"notes": ["Through its 4 S, La shares edges with 3 La, and corners with 6 La (La–S–La 111°). That count leaves out Au and Sb.", "The formation energy is relative to double hcp La, fcc Au, rhombohedral Sb and orthorhombic S₈.", "No lower state came from starting with parallel spins.", "Its electrons could fill whole bands, but these overlap the next by at least 1.14 eV."], "on_the_method": {"known_error": "On compounds with a large volume per atom in our tests, it missed measured formation enthalpies by 0.06 eV per atom and volumes by 1.7% on average. Its competing phases and elements may have used any of our builds. Put on one zero, their energies agreed within 0.13 meV per atom in nine of ten, but about one magnetic run in fifty ended in another state."}}, "run_times": {"relaxation_and_ground_state": ["The learned potential PET-MAD, first guess at the structure, which DFT may not use (8 atoms): 14 s on 4 vCPUs (AMD EPYC).", "r²SCAN+rVV10 single point, 5 runs (8 atoms): from 8 s (169 k-points, light settings) to 20 s (512 k-points) on 4 vCPUs (AMD EPYC), summing to 61 s.", "r²SCAN+rVV10 relaxation (8 atoms, 242 k-points, 6 steps): 10 s on 16 vCPUs (AMD EPYC).", "r²SCAN+rVV10 single point with band energies (8 atoms, 338 k-points, bands at 126 k-points): 10 s on 16 vCPUs (AMD EPYC).", "r²SCAN+rVV10 single point with density of states (8 atoms, 100 k-points, 800-point k-mesh for the density of states): 8 s on 16 vCPUs (AMD EPYC).", "r²SCAN+rVV10+SOC single point with density of states (8 atoms, 100 k-points, 800-point k-mesh for the density of states): 18 s on 16 vCPUs (AMD EPYC).", "Together these used 17 vCPU-minutes."]}}